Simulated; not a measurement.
{"formula": "SrCaBiCmO6", "space_group": "P-1", "property": "band gap", "method": {"name": "HSE06, without phonons or spin–orbit coupling", "program": "dft", "known_error": "We have no test on such magnets, and in our tests on four magnetic dioxides of actinides HSE06 missed the measured gap by 0.3 eV on average."}, "notes": ["Whether the gap is direct is judged in the zone of the magnetic cell, which is twice as large as the crystal's primitive cell and folds its bands.", "Spin–orbit coupling, which is left out, may narrow this gap.", "In our tests on 266 insulators with bismuth, it took 0.45 eV off the gap in the median, and up to 1.7.", "HSE06 with spin–orbit coupling isn't set up here for magnets.", "The remaining notes are on the crystal's structure and ground state.", "Nearly all the compounds of Cm from which the hull is built are copies of like elements' compounds, so a missing competing phase is likelier than usual.", "The ground state's band edges weren't searched for again with spin–orbit coupling, so its gap with that may be too wide. The ground state's two gaps alone don't show whether spin–orbit coupling has inverted the bands.", "r²SCAN can choose the wrong magnetic order, or give one to a crystal that really has none."], "structure": {"cell": {"a": 5.844, "b": 6.054, "c": 8.418, "alpha": 90.05, "beta": 89.82, "gamma": 89.89}, "sites": [["Sr", "2i", 0.0112, 0.5529, 0.7482], ["Ca", "2i", 0.4855, 0.0489, 0.7512], ["Bi", "1a", 0, 0, 0], ["Bi", "1h", 0.5, 0.5, 0.5], ["Cm", "1b", 0, 0, 0.5], ["Cm", "1e", 0.5, 0.5, 0], ["O", "2i", 0.125, 0.0382, 0.2365], ["O", "2i", 0.1839, 0.2878, 0.9406], ["O", "2i", 0.2038, 0.3143, 0.5464], ["O", "2i", 0.2927, 0.814, 0.9354], ["O", "2i", 0.3224, 0.7942, 0.5684], ["O", "2i", 0.3992, 0.566, 0.2627]], "relaxed_in": "r²SCAN", "starting_structure": "a guess, made by putting other elements into another crystal's structure, with its cell estimated from like compounds, by learned potentials and a fit to DFT's volumes"}, "values": {"band_gap_eV": 2.58, "gap_type": "indirect", "least_direct_gap_eV": 2.76, "band_gap_with_spin_orbit_eV": null}, "ground_state": {"method": "r²SCAN", "program": "dft", "energy_above_hull_meV_per_atom": 17, "band_gap_eV": 1.33, "band_gap_with_spin_orbit_eV": 0.93, "magnetic_order": "antiferromagnetic"}, "run_times": {"this_property": ["HSE06 single point with band energies (40 atoms, 12 k-points, bands at 4 k-points, spin-polarised): 9.8 min on 32 vCPUs (Intel Xeon)."]}}